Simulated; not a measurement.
{"material": "Ta on In₂AsP(001)", "family": "semiconductors under one contact", "design": {"semiconductor": "In2AsP", "face": "(001)", "contact": "Ta"}, "name": "Ta on In₂AsP(001)", "semiconductor": "In2AsP", "semiconductor_face": "(001)", "contact": "Ta", "contact_structure": "bcc", "contact_space_group": "Im-3m", "spin": "none, so any magnetic order is left out", "terminating_element": null, "segregated_element": null, "method": "Periodic cells of alternating semiconductor and contact, each with two interfaces and its own orientation of the contact, which takes the strain. The learned potential PET-MAD chose each cell's endings and arrangement. Our DFT code then relaxed all but the semiconductor's middle in r²SCAN (PAW, 480 eV). A barrier joins r²SCAN's Fermi level to the bulk's HSE06 band edges through the electrostatic potential in that middle, with spin–orbit coupling in the valence edge. It and the interface energy are means of the cell's two interfaces. The interface energy is against the bulk semiconductor and the strained contact, whose strain energy is the learned potential's, at the chemical potentials given, which are in the middle of any range that is left free, and against the pure element for any added atoms. That with no reservoir has each cell at the potentials that favour it least, of those that the two crystals allow with the difference between the two mixed elements held as given. A relaxation has settled once its forces are under 0.12 eV/Å and the next step promises under 0.03 eV, or once they are under 0.35 eV/Å and two steps have gained under 0.03 eV.", "check_against_measurements": {"summary": "The calculated electron barriers were compared with 84 published values, for cleanly laid metals and a few silicides on 16 semiconductors, and their difference between two semiconductors under one contact was 0.42 eV off (root mean square), or 0.38 eV without two partly finished cases. Diamond, SiC, GaN and ZnO were then set aside, as their barriers had been 0.6 to 1.2 eV off in separate checks of changing the contact, and on the other eleven it was 0.30 eV off, against 0.58 eV for predicting none, with barriers that were 0.16 eV too low on average, and nearly 0.4 eV on ZnS, ZnTe and CdTe. The difference between two contacts on one III–V crystal was worse than predicting none, and so was that between two nitrides or other such compounds on Si or Ge. On Ge, counting a later comparison, six of the seven contacts that were calculated under 0.35 eV measure 0.49 to 0.60. The ordered alloys, InAs, GaSb, AlSb, AlP, BP, BAs, BeTe, CdSe, the polar faces of CdS, compound contacts on any of these but Si and Ge, hole barriers, interface energies and the effect of changing the face are unchecked.", "properties": {"electron barrier": {"bar": "missed, with an error in a change of 0.42 eV, against a bar of 0.40 and 1.50 for predicting no change, once two partly finished cases are counted", "least_change_taken_as_resolved": "0.45 eV"}}, "failed": {"a barrier's change between two contacts on one III–V crystal": "an error in a change of 0.22 eV, against a bar of 0.40 and 0.17 for predicting no change", "a barrier's change between two nitrides or other such compounds on Si or Ge": "an error in a change of 0.36 eV, against a bar of 0.40 and 0.26 for predicting no change"}}, "notes": ["arsenic's chemical potential is against its layers as r²SCAN relaxed them, which lie much further apart than in grey arsenic", "every interface is clean and at 0 K; the search lets the outer 3 to 4 Å of each crystal mix, which for a reactive metal can take up most or all of the contact, as that may be only 11 Å thick", "the search is short and can miss the lowest arrangement, and the barriers have no image lowering or band bending", "the k-mesh is shifted to leave out the zone's centre, so states at a band's very edge aren't sampled; a negative barrier means that the Fermi level lies in the band, and its size is rough", "VASP supplied the band edges' small steps from the k-mesh to the true extrema, and the spin–orbit shift", "the two mixed elements' chemical potentials differ as the energies of formation of InAs and InP do, or as nearly as the contact allows", "In₂AsP is an ordered crystal, which stands for the alloy with equal parts"], "caution": "Some of these results are doubtful; see the notes after them.", "electron_barrier_eV": 0.07, "hole_barrier_eV": 0.68, "hse06_band_gap_eV": 0.75, "interface_energy_J_per_m2": -0.5, "interface_energy_with_no_reservoir_J_per_m2": -0.2, "values_are": "means over the cells", "cells_without_a_result": 0, "barrier_standard_error_eV": 0.14, "barrier_standard_error_is": "from the 0.14 eV by which such a contact's cells usually scatter", "chemical_potentials_against_the_elements_eV": {"In": -0.37, "As": -0.39, "P": -0.37, "Ta": 0.0}, "cells": [{"contact_face": "(100)", "contact_strains_percent": [1.6, 1.6], "area_angstrom2": 90.2, "formula": "As27In45P27Ta64", "electron_barrier_eV": 0.07, "hole_barrier_eV": 0.68, "interface_energy_J_per_m2": -0.5, "rough_electron_barriers_at_the_semiconductors_upper_and_lower_faces_from_the_field_in_its_middle_eV": [0.13, 0.01], "k_mesh": [4, 4, 1], "largest_force_eV_per_angstrom": 0.1, "relaxation_settled": true, "thickest_mixed_layer_angstrom": 0.0, "contact_atoms": 64, "contact_atoms_over_3.6_angstrom_from_the_semiconductors": 34, "structure_from_the_learned_potential": {"lattice_angstrom": [[-8.495, 4.248, 0.0], [-4.247, -8.496, 0.0], [-2.082, 4.074, 41.53]], "species": ["Ta", "Ta", "Ta", "Ta", "Ta", "Ta", "Ta", "Ta", "Ta", "Ta", "Ta", "Ta", "Ta", "Ta", "Ta", "Ta", "Ta", "Ta", "Ta", "Ta", "Ta", "Ta", "Ta", "Ta", "P", "P", "P", "P", "P", "As", "As", "In", "In", "In", "In", "In", "As", "As", "As", "As", "As", "In", "In", "In", "In", "In", "P", "P", "P", "P", "P", "In", "In", "In", "In", "In", "As", "As", "As", "As", "As", "In", "In", "In", "In", "In", "P", "P", "P", "P", "P", "In", "In", "In", "In", "In", "As", "As", "As", "As", "As", "In", "In", "In", "In", "In", "P", "P", "P", "P", "P", "In", "In", "In", "In", "In", "As", "As", "As", "As", "As", "In", "In", "In", "In", "In", "P", "P", "P", "P", "P", "In", "In", "In", "In", "In", "As", "As", "As", "As", "As", "P", "P", "Ta", "Ta", "Ta", "Ta", "Ta", "Ta", "Ta", "Ta", "Ta", "Ta", "Ta", "Ta", "Ta", "Ta", "Ta", "Ta", "Ta", "Ta", "Ta", "Ta", "Ta", "Ta", "Ta", "Ta", "Ta", "Ta", "Ta", "Ta", "Ta", "Ta", "Ta", "Ta", "Ta", "Ta", "Ta", "Ta", "Ta", "Ta", "Ta", "Ta"], "cartesian_positions_angstrom": [[-7.619, 1.466, -18.348], [-2.328, -3.844, -18.337], [-3.39, -0.648, -18.341], [-6.559, -1.707, -18.328], [-8.689, -5.967, -18.331], [-5.5, -4.898, -18.328], [-4.436, -8.084, -18.346], [-9.75, -2.782, -18.326], [-1.257, -1.722, -16.79], [-8.688, -0.644, -16.781], [-6.577, -7.019, -16.78], [-10.794, -4.933, -16.778], [-4.442, -2.77, -16.763], [-7.631, -3.851, -16.735], [-3.377, -5.966, -16.728], [-5.495, 0.432, -16.683], [-6.544, -1.674, -15.121], [-2.316, -3.819, -15.093], [-5.49, -4.895, -15.077], [-9.765, -2.794, -15.061], [-7.674, 1.473, -15.046], [-3.372, -0.633, -15.024], [-4.439, -8.133, -14.991], [-8.676, -6.012, -14.944], [-6.504, -7.011, -14.185], [-10.802, -4.96, -14.184], [-1.308, -1.731, -14.175], [-8.661, -0.695, -14.174], [-4.468, -2.699, -14.102], [-7.582, -3.77, -13.992], [-3.372, -5.976, -13.879], [-4.36, 0.293, -12.345], [-0.117, -0.031, -12.063], [-8.343, 0.797, -11.997], [-4.266, -4.177, -11.892], [-8.655, -5.166, -11.872], [-10.521, 0.092, -10.555], [-6.311, -0.021, -10.528], [-2.283, 0.021, -10.567], [-6.463, -4.316, -10.489], [-10.708, -4.259, -10.49], [-6.375, 2.093, -8.923], [-10.598, -2.089, -8.976], [-6.353, -6.425, -8.921], [-6.38, -2.139, -8.959], [-2.143, -2.062, -8.946], [-8.495, -6.372, -7.501], [-8.495, -2.124, -7.501], [-4.247, -6.372, -7.501], [-4.247, -2.124, -7.501], [-8.495, 2.124, -7.501], [-8.495, -4.248, -6.048], [-8.495, 0.0, -6.048], [-4.247, -4.248, -6.048], [-4.247, 0.0, -6.048], [0.0, 0.0, -6.048], [-10.618, -4.248, -4.501], [-10.618, 0.0, -4.501], [-6.371, -4.248, -4.501], [-6.371, 0.0, -4.501], [-2.124, 0.0, -4.501], [-6.371, 2.124, -2.952], [-10.618, -2.124, -2.952], [-6.371, -6.372, -2.952], [-6.371, -2.124, -2.952], [-2.124, -2.124, -2.952], [-8.495, -6.372, -1.5], [-8.495, -2.124, -1.5], [-4.247, -6.372, -1.5], [-4.247, -2.124, -1.5], [-8.495, 2.124, -1.5], [-8.495, -4.248, -0.047], [-8.495, 0.0, -0.047], [-4.247, -4.248, -0.047], [-4.247, 0.0, -0.047], [0.0, 0.0, -0.047], [-10.618, -4.248, 1.5], [-10.618, 0.0, 1.5], [-6.371, -4.248, 1.5], [-6.371, 0.0, 1.5], [-2.124, 0.0, 1.5], [-6.371, 2.124, 3.048], [-10.618, -2.124, 3.048], [-6.371, -6.372, 3.048], [-6.371, -2.124, 3.048], [-2.124, -2.124, 3.048], [-8.495, -6.372, 4.501], [-8.495, -2.124, 4.501], [-4.247, -6.372, 4.501], [-4.247, -2.124, 4.501], [-8.495, 2.124, 4.501], [-8.495, -4.248, 5.954], [-8.495, 0.0, 5.954], [-4.247, -4.248, 5.954], [-4.247, 0.0, 5.954], [0.0, 0.0, 5.954], [-10.618, -4.248, 7.501], [-10.618, 0.0, 7.501], [-6.371, -4.248, 7.501], [-6.371, 0.0, 7.501], [-2.124, 0.0, 7.501], [-6.333, 2.103, 9.085], [-10.605, -2.128, 9.002], [-6.392, -6.412, 9.039], [-6.4, -2.079, 9.042], [-2.164, -2.108, 9.052], [-4.223, -6.394, 10.437], [-8.541, -2.072, 10.518], [-4.292, -2.006, 10.524], [-8.506, 2.162, 10.51], [-4.207, 1.961, 10.61], [-7.856, -4.27, 11.707], [-4.85, -4.238, 11.709], [-9.061, 0.074, 11.957], [-12.364, -4.203, 11.975], [-3.927, -0.1, 12.362], [-10.775, -1.899, 13.876], [-9.667, -5.138, 13.89], [-3.378, -2.977, 13.907], [-5.585, -7.156, 13.914], [-7.391, -0.825, 13.949], [-8.687, 2.357, 14.176], [-6.518, -4.0, 14.243], [-11.862, -4.038, 14.9], [-9.682, 0.242, 14.912], [-2.36, -0.82, 14.945], [-8.629, -2.946, 15.012], [-4.42, -5.09, 15.02], [-6.535, 1.338, 15.096], [-5.434, -1.922, 15.151], [-7.591, -6.098, 15.158], [-10.764, -1.892, 16.678], [-4.398, 0.241, 16.687], [-5.47, -7.224, 16.71], [-3.311, -2.968, 16.717], [-9.728, -5.045, 16.724], [-7.589, -0.811, 16.736], [-8.668, 2.366, 16.746], [-6.523, -4.009, 16.822], [-11.841, -4.003, 18.295], [-9.711, 0.23, 18.301], [-2.287, -0.828, 18.301], [-8.666, -2.935, 18.306], [-4.379, -5.093, 18.305], [-6.524, 1.307, 18.306], [-7.595, -6.144, 18.315], [-5.45, -1.878, 18.313], [-6.52, -4.01, 19.94], [-3.33, -2.953, 19.94], [-4.4, 0.235, 19.946], [-5.458, -7.205, 19.936], [-10.771, -1.888, 19.925], [-7.589, -0.82, 19.942], [-8.651, 2.363, 19.938], [-9.719, -5.065, 19.938], [-7.586, -6.135, 21.551], [-4.39, -5.079, 21.565], [-5.46, -1.89, 21.558], [-2.273, -0.83, 21.567], [-11.832, -4.008, 21.556], [-8.653, -2.946, 21.567], [-9.709, 0.235, 21.569], [-6.528, 1.304, 21.56]]}, "structure_relaxed_in_r2scan": {"lattice_angstrom": [[-8.495, 4.248, 0.0], [-4.247, -8.496, 0.0], [-2.074, 4.073, 41.486]], "species": ["Ta", "Ta", "Ta", "Ta", "Ta", "Ta", "Ta", "Ta", "Ta", "Ta", "Ta", "Ta", "Ta", "Ta", "Ta", "Ta", "Ta", "Ta", "Ta", "Ta", "Ta", "Ta", "Ta", "Ta", "P", "P", "P", "P", "P", "As", "As", "In", "In", "In", "In", "In", "As", "As", "As", "As", "As", "In", "In", "In", "In", "In", "P", "P", "P", "P", "P", "In", "In", "In", "In", "In", "As", "As", "As", "As", "As", "In", "In", "In", "In", "In", "P", "P", "P", "P", "P", "In", "In", "In", "In", "In", "As", "As", "As", "As", "As", "In", "In", "In", "In", "In", "P", "P", "P", "P", "P", "In", "In", "In", "In", "In", "As", "As", "As", "As", "As", "In", "In", "In", "In", "In", "P", "P", "P", "P", "P", "In", "In", "In", "In", "In", "As", "As", "As", "As", "As", "P", "P", "Ta", "Ta", "Ta", "Ta", "Ta", "Ta", "Ta", "Ta", "Ta", "Ta", "Ta", "Ta", "Ta", "Ta", "Ta", "Ta", "Ta", "Ta", "Ta", "Ta", "Ta", "Ta", "Ta", "Ta", "Ta", "Ta", "Ta", "Ta", "Ta", "Ta", "Ta", "Ta", "Ta", "Ta", "Ta", "Ta", "Ta", "Ta", "Ta", "Ta"], "cartesian_positions_angstrom": [[-7.646, 1.45, -18.34], [-2.351, -3.86, -18.352], [-3.42, -0.666, -18.339], [-6.584, -1.724, -18.354], [-8.711, -5.974, -18.319], [-5.518, -4.901, -18.339], [-4.458, -8.082, -18.36], [-9.772, -2.776, -18.341], [-1.286, -1.728, -16.808], [-8.717, -0.659, -16.786], [-6.605, -7.029, -16.786], [-10.82, -4.924, -16.795], [-4.479, -2.781, -16.75], [-7.658, -3.856, -16.757], [-3.392, -5.966, -16.732], [-5.529, 0.418, -16.659], [-6.575, -1.678, -15.135], [-2.336, -3.817, -15.101], [-5.523, -4.916, -15.091], [-9.802, -2.79, -15.077], [-7.679, 1.472, -15.093], [-3.39, -0.648, -15.047], [-4.461, -8.123, -15.003], [-8.706, -6.022, -15.0], [-6.542, -7.03, -14.173], [-10.821, -4.974, -14.177], [-1.318, -1.73, -14.151], [-8.685, -0.676, -14.167], [-4.489, -2.7, -14.083], [-7.624, -3.783, -13.989], [-3.402, -5.988, -13.869], [-4.298, 0.339, -12.321], [-0.116, -0.062, -12.065], [-8.338, 0.876, -11.998], [-4.249, -4.164, -11.887], [-8.63, -5.214, -11.864], [-10.496, 0.079, -10.556], [-6.31, -0.02, -10.551], [-2.265, 0.021, -10.535], [-6.459, -4.294, -10.502], [-10.681, -4.248, -10.513], [-6.372, 2.098, -8.949], [-10.602, -2.094, -8.979], [-6.347, -6.401, -8.932], [-6.376, -2.126, -8.968], [-2.145, -2.082, -8.95], [-8.495, -6.372, -7.501], [-8.495, -2.124, -7.501], [-4.247, -6.372, -7.501], [-4.247, -2.124, -7.501], [-8.495, 2.124, -7.501], [-8.495, -4.248, -6.048], [-8.495, 0.0, -6.048], [-4.247, -4.248, -6.048], [-4.247, 0.0, -6.048], [0.0, 0.0, -6.048], [-10.618, -4.248, -4.501], [-10.618, 0.0, -4.501], [-6.371, -4.248, -4.501], [-6.371, 0.0, -4.501], [-2.124, 0.0, -4.501], [-6.371, 2.124, -2.952], [-10.618, -2.124, -2.952], [-6.371, -6.372, -2.952], [-6.371, -2.124, -2.952], [-2.124, -2.124, -2.952], [-8.495, -6.372, -1.5], [-8.495, -2.124, -1.5], [-4.247, -6.372, -1.5], [-4.247, -2.124, -1.5], [-8.495, 2.124, -1.5], [-8.495, -4.248, -0.047], [-8.495, 0.0, -0.047], [-4.247, -4.248, -0.047], [-4.247, 0.0, -0.047], [0.0, 0.0, -0.047], [-10.618, -4.248, 1.5], [-10.618, 0.0, 1.5], [-6.371, -4.248, 1.5], [-6.371, 0.0, 1.5], [-2.124, 0.0, 1.5], [-6.371, 2.124, 3.048], [-10.618, -2.124, 3.048], [-6.371, -6.372, 3.048], [-6.371, -2.124, 3.048], [-2.124, -2.124, 3.048], [-8.495, -6.372, 4.501], [-8.495, -2.124, 4.501], [-4.247, -6.372, 4.501], [-4.247, -2.124, 4.501], [-8.495, 2.124, 4.501], [-8.495, -4.248, 5.954], [-8.495, 0.0, 5.954], [-4.247, -4.248, 5.954], [-4.247, 0.0, 5.954], [0.0, 0.0, 5.954], [-10.618, -4.248, 7.501], [-10.618, 0.0, 7.501], [-6.371, -4.248, 7.501], [-6.371, 0.0, 7.501], [-2.124, 0.0, 7.501], [-6.323, 2.1, 9.1], [-10.588, -2.128, 9.013], [-6.383, -6.41, 9.054], [-6.394, -2.078, 9.056], [-2.116, -2.102, 9.06], [-4.203, -6.372, 10.441], [-8.531, -2.059, 10.524], [-4.255, -1.988, 10.502], [-8.478, 2.187, 10.541], [-4.197, 1.984, 10.629], [-7.798, -4.242, 11.687], [-4.842, -4.206, 11.657], [-9.145, 0.099, 11.951], [-12.269, -4.177, 11.986], [-3.823, -0.087, 12.334], [-10.784, -1.917, 13.872], [-9.7, -5.172, 13.912], [-3.383, -2.978, 13.912], [-5.579, -7.164, 13.908], [-7.433, -0.842, 13.959], [-8.693, 2.343, 14.192], [-6.538, -4.019, 14.288], [-11.874, -4.047, 14.962], [-9.708, 0.224, 14.964], [-2.361, -0.839, 14.996], [-8.657, -2.964, 15.048], [-4.422, -5.104, 15.042], [-6.55, 1.307, 15.166], [-5.462, -1.938, 15.198], [-7.61, -6.124, 15.197], [-10.791, -1.902, 16.71], [-4.415, 0.221, 16.68], [-5.487, -7.219, 16.724], [-3.352, -2.977, 16.736], [-9.734, -5.064, 16.748], [-7.608, -0.829, 16.758], [-8.687, 2.351, 16.786], [-6.547, -4.024, 16.883], [-11.855, -4.012, 18.303], [-9.733, 0.219, 18.321], [-2.303, -0.838, 18.316], [-8.689, -2.945, 18.35], [-4.393, -5.104, 18.349], [-6.535, 1.295, 18.33], [-7.617, -6.164, 18.358], [-5.47, -1.882, 18.358], [-6.539, -4.017, 19.957], [-3.344, -2.965, 19.936], [-4.421, 0.23, 19.962], [-5.466, -7.217, 19.928], [-10.787, -1.9, 19.904], [-7.607, -0.831, 19.953], [-8.668, 2.362, 19.928], [-9.741, -5.072, 19.944], [-7.599, -6.146, 21.522], [-4.398, -5.087, 21.561], [-5.469, -1.896, 21.533], [-2.283, -0.839, 21.524], [-11.862, -4.02, 21.524], [-8.673, -2.952, 21.562], [-9.729, 0.228, 21.526], [-6.546, 1.296, 21.513]]}}], "notes_on_the_results": {"notes": ["in cell 1 the two interfaces together are rich in the semiconductor's anions, as the search could choose among a face's endings and add atoms; a real contact with fewer to draw on could have another barrier", "at electron barriers under 0.10 eV the Fermi level is inside r²SCAN's own conduction band, whose electrons may hold the barrier up", "a negative interface energy may mean that the two crystals gain by reacting, or may come from where a free chemical potential was put in its range. The barrier is that of the arrangements found, and another search could give a different one", "the search could add or remove atoms at the chemical potentials given, as if from a reservoir, and the interface energy includes what that gained; had the two crystals been their only source, with pure elements left over or the alloy's proportions shifted, the same cells would give −0.20 J/m², or less if those elements reacted in turn", "along (001) this ordered alloy is a stack of pure planes, and the search tried only three of each face's four endings, so which parent compound's layer meets the contact, and a surplus of up to a plane, may come from that limit or from only a slight preference"]}, "run_times": ["structure search with the learned potential PET-MAD, 5 runs (99 to 171 atoms): 331 to 555 s each on 16 vCPUs (AMD EPYC, Intel Xeon).", "r²SCAN relaxation in our DFT code (163 atoms): 449 s on 16 vCPUs (AMD EPYC).", "r²SCAN single point in our DFT code (163 atoms): 1,290 s on 60 vCPUs (Intel Xeon)."]}